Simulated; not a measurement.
{"material": "amorphous As₂₈Ge₂₅Se₄₇", "family": "selector and phase-change alloys", "design": {"base": "Se", "second": "Ge", "second_percent": 25, "third": "As", "third_percent": 28, "fourth": null, "fourth_percent": 0}, "nominal_atomic_percent": {"As": 28.0, "Ge": 25.0, "Se": 47.0}, "method": "One cell of this glass, which learned potentials quenched from the melt and DFT then relaxed. One cell's values scatter about the glass's. The melts were cooled under a load, which was chosen to bring six trial glasses near their measured densities. So fast a quench leaves more disorder than a real glass has, and the composition may really crystallise or unmix. VASP then calculated the cells in r²SCAN+rVV10 at one k-point, without spin. A cell counts as relaxed if no force is over 0.15 eV/Å. A learned potential proposes how the ions follow a strain or a field, and directions in which it slides are pinned. That can leave one cell's modulus a fifth too high. The moduli are Voigt's averages, an upper bound. Neighbours are counted within 0.4 Å of the sum of their covalent radii but not across four-membered rings, and their means are over the atoms. The mean bond length averages each kind of bond's median. The formation energy is from the elements' crystals and molecules, whose runs had their own cutoff and k-meshes, with no correction. The electrons' responses are plain r²SCAN's. The spectrum is of independent electrons on a finer mesh, with the empty bands raised by HSE06's shift. Tauc's line is fitted where α is 100,000 to 400,000 per cm. The index is at 1550 nm, from that spectrum alone. The index leaves out the defects' absorption, below the Tauc gap or under 0.25 eV in r²SCAN. A nearly gapless cell's index can be a fifth from the others'.", "check_against_measurements": {"summary": "Against measurements on chalcogenide films and glasses, this method's mean error, and its root-mean-square error in a change, were: density 3% low and 4% (32 cases, and 1 with no value); Young's modulus 14% low and 20% (32 cases); index 7% high and 11% (18 cases); dielectric constant κ 4% high and 24% (8 cases, and 2 with no value); Tauc gap 22% low and 29% (27 cases). Over amorphous materials of all sorts, they were 1% high and 2% for 50 bond lengths, and 1% high and 13% for 53 coordination numbers. Between like materials the Tauc gap did no better than predicting no change. There were too few cases to judge dielectric constant κ. No formation energy or thermal conductivity was compared.", "properties": {"density": {"bar": "met", "least_change_taken_as_resolved": "10%"}, "Young's modulus": {"bar": "missed, with an error in a change of 20%, against a bar of 13% and 44% for predicting no change", "least_change_taken_as_resolved": "22%"}, "refractive index": {"bar": "missed, with an error in a change of 11%, against a bar of 3.5% and 22% for predicting no change", "least_change_taken_as_resolved": "13%"}, "mean bond length": {"bar": "missed, with an error in a change of 2.7% among films, against a bar of 2% and 22% for predicting no change", "least_change_taken_as_resolved": "4%"}, "mean coordination number": {"bar": "missed, with an error in a change of 13% (15% among films), against a bar of 10% and 69% for predicting no change", "least_change_taken_as_resolved": "17%"}}, "failed": {"Tauc gap, between like materials": "an error in a change of 29%, against a bar of 9% and 24% for predicting no change"}}, "atoms_in_the_cell": {"As": 28, "Ge": 25, "Se": 47}, "density_g_per_cm3": 4.517, "youngs_modulus_gpa": 22.197, "mean_coordination": 2.78, "mean_bond_length_angstrom": 2.428, "formation_energy_ev_per_atom": -0.087, "static_dielectric_constant": 11.731, "refractive_index": 3.089, "tauc_gap_ev": 1.138, "bulk_modulus_gpa": 17.952, "shear_modulus_gpa": 8.578, "electronic_dielectric_constant": 8.822, "hse06_gap_between_levels_at_gamma_ev": 0.707, "failures": [], "structure_from_the_learned_potential": {"cubic_cell_side_angstrom": 14.002, "positions_angstrom": {"As": [[11.128, 8.884, 0.868], [8.444, 3.872, 12.405], [9.36, 10.966, 8.841], [9.754, 6.026, 12.329], [4.009, 3.957, 2.498], [3.593, 6.061, 12.899], [1.617, 6.717, 2.351], [9.452, 12.122, 6.591], [11.086, 8.088, 9.797], [4.038, 6.333, 1.896], [12.975, 3.109, 9.76], [13.454, 8.757, 9.523], [8.326, 1.431, 6.534], [13.581, 10.043, 12.773], [4.509, 0.219, 9.718], [2.48, 7.662, 11.151], [12.673, 10.862, 10.587], [3.712, 9.696, 11.935], [4.701, 7.152, 4.142], [3.421, 5.503, 5.45], [9.083, 8.243, 2.203], [7.307, 9.77, 8.123], [8.251, 3.372, 0.912], [5.547, 4.916, 6.566], [3.093, 3.667, 12.384], [7.262, 13.242, 6.964], [12.002, 3.993, 5.739], [0.043, 7.827, 11.744]], "Ge": [[5.733, 2.914, 1.062], [4.468, 0.469, 12.251], [11.418, 1.575, 6.122], [10.985, 11.436, 0.954], [1.825, 11.023, 12.797], [0.594, 12.417, 6.122], [2.259, 6.935, 7.128], [8.923, 6.915, 7.455], [7.896, 10.187, 1.341], [4.408, 3.021, 7.597], [6.489, 7.979, 13.347], [10.445, 0.812, 13.84], [2.362, 3.5, 0.739], [13.556, 0.529, 6.768], [13.373, 10.581, 3.473], [6.475, 11.013, 4.617], [6.279, 12.594, 10.422], [3.242, 0.256, 0.458], [1.025, 2.411, 6.38], [0.869, 3.865, 8.365], [0.448, 12.321, 9.701], [1.835, 10.593, 3.042], [12.117, 3.445, 13.313], [3.281, 9.128, 4.493], [8.609, 4.856, 5.249]], "Se": [[1.297, 1.408, 1.063], [3.05, 4.054, 9.255], [10.144, 1.22, 8.105], [6.004, 1.947, 9.03], [3.409, 8.043, 8.905], [11.026, 12.727, 12.891], [8.035, 7.161, 5.296], [12.764, 12.443, 2.116], [3.246, 1.586, 6.089], [5.369, 2.787, 12.615], [8.6, 12.901, 10.063], [0.043, 3.491, 4.479], [0.704, 5.183, 0.667], [9.164, 4.558, 7.56], [6.553, 3.767, 4.679], [12.096, 8.617, 3.05], [5.143, 0.687, 1.863], [10.502, 4.437, 3.877], [11.072, 5.67, 10.305], [4.402, 8.894, 0.066], [8.708, 10.314, 5.188], [4.693, 10.286, 6.045], [12.732, 10.989, 5.728], [1.344, 8.721, 1.102], [8.965, 12.149, 1.979], [5.611, 10.479, 9.615], [6.431, 13.361, 4.727], [11.425, 5.626, 13.975], [6.008, 12.757, 12.785], [1.741, 13.066, 11.575], [2.702, 11.891, 0.913], [1.333, 8.633, 5.759], [7.595, 7.632, 9.251], [1.99, 12.814, 4.287], [0.154, 6.042, 7.815], [12.004, 1.99, 1.185], [8.288, 0.977, 0.728], [7.881, 9.862, 12.924], [10.966, 8.075, 7.409], [13.242, 0.389, 9.142], [9.732, 0.819, 4.622], [1.943, 11.724, 7.978], [7.647, 6.719, 1.026], [0.023, 3.133, 11.875], [10.337, 2.414, 11.912], [5.769, 6.26, 11.833], [5.778, 10.34, 2.443]]}}, "structure_relaxed_by_dft": {"cubic_cell_side_angstrom": 14.1, "positions_angstrom": {"As": [[11.249, 9.122, 0.636], [8.286, 3.923, 12.466], [9.329, 11.058, 8.915], [9.518, 6.116, 12.484], [4.082, 3.949, 2.566], [3.475, 6.261, 13.067], [1.735, 6.689, 2.486], [9.529, 12.237, 6.687], [11.173, 8.04, 10.023], [4.123, 6.313, 1.836], [12.82, 3.394, 9.593], [13.558, 8.685, 9.906], [8.469, 1.461, 6.594], [13.768, 10.053, 13.082], [4.429, 0.25, 9.74], [2.362, 7.616, 11.242], [12.799, 10.825, 10.898], [3.647, 9.545, 12.072], [4.894, 7.204, 4.033], [3.629, 5.462, 5.248], [9.315, 8.364, 2.177], [7.301, 9.777, 8.186], [8.194, 3.415, 0.886], [5.402, 5.393, 6.987], [2.882, 3.82, 12.622], [7.328, 13.363, 6.98], [12.156, 3.989, 5.887], [0.053, 7.792, 12.173]], "Ge": [[5.706, 2.915, 1.056], [4.338, 0.434, 12.297], [11.599, 1.537, 6.27], [11.12, 11.691, 0.776], [1.897, 11.054, 12.927], [0.654, 12.477, 6.179], [2.445, 6.911, 6.824], [9.063, 6.885, 7.496], [8.076, 10.305, 1.385], [4.341, 3.276, 7.843], [6.45, 8.037, 13.659], [10.481, 0.999, 13.824], [2.306, 3.525, 0.892], [13.773, 0.493, 6.92], [13.537, 10.876, 3.272], [6.624, 11.156, 4.587], [6.179, 12.642, 10.451], [3.259, 0.244, 0.47], [1.071, 2.463, 6.483], [0.764, 3.998, 8.403], [0.385, 12.276, 9.805], [1.923, 10.796, 3.05], [12.16, 3.75, 13.27], [3.478, 9.248, 4.373], [8.67, 4.806, 5.165]], "Se": [[1.288, 1.368, 1.043], [2.767, 3.615, 9.601], [10.262, 1.101, 8.211], [5.973, 1.965, 9.093], [4.261, 7.098, 8.346], [11.059, 13.012, 12.833], [8.187, 7.163, 5.327], [12.985, 12.696, 1.859], [3.348, 1.865, 6.159], [5.111, 2.853, 12.718], [8.492, 12.966, 10.12], [0.021, 3.387, 4.524], [0.549, 5.111, 0.991], [9.249, 4.517, 7.521], [6.847, 3.666, 4.351], [12.2, 8.942, 2.829], [5.148, 0.685, 1.882], [10.768, 4.497, 3.993], [11.129, 5.654, 10.568], [4.31, 8.906, 0.212], [8.804, 10.422, 5.249], [4.806, 10.444, 5.958], [12.875, 11.147, 5.535], [1.324, 8.675, 1.259], [9.168, 12.291, 1.982], [5.602, 10.455, 9.731], [6.616, 13.505, 4.688], [11.004, 5.715, 0.135], [5.972, 12.897, 12.824], [1.762, 13.063, 11.648], [2.974, 11.91, 0.895], [1.544, 8.789, 5.69], [7.706, 7.614, 9.302], [2.135, 12.918, 4.395], [0.379, 6.239, 7.764], [12.035, 2.17, 1.038], [8.318, 1.027, 0.639], [7.821, 9.914, 13.099], [11.098, 8.089, 7.618], [13.457, 0.254, 9.278], [9.909, 0.836, 4.727], [1.782, 11.473, 8.072], [7.586, 6.881, 1.299], [13.821, 2.913, 11.649], [10.285, 2.618, 11.946], [5.734, 6.343, 12.096], [5.94, 10.507, 2.407]]}}, "run_times": ["melt and quench on a learned NEP in LAMMPS, and an anneal on PET-MAD-S 1.6, 6 runs (100 atoms): 1,030 to 1,345 s each on 4 vCPUs (AMD EPYC).", "r²SCAN+rVV10 relaxation in VASP, 6 runs (100 atoms): 413 to 2,375 s each on 16 vCPUs (AMD EPYC, Intel Xeon).", "r²SCAN response to a field in VASP, with no result: 105 s on 16 vCPUs (AMD EPYC).", "r²SCAN+rVV10 elastic constants in VASP, 6 runs (100 atoms): 961 to 1,652 s each on 16 vCPUs (AMD EPYC, Intel Xeon).", "HSE06 levels in VASP, 4 runs (100 atoms): 191 to 255 s each on 16 vCPUs (AMD EPYC, Intel Xeon).", "r²SCAN optical spectrum in VASP, 4 runs (100 atoms): 393 to 1,103 s each on 16 vCPUs (AMD EPYC).", "r²SCAN response to a field in VASP, 3 runs (100 atoms): 1,775 to 3,276 s each on 16 vCPUs (AMD EPYC).", "r²SCAN+rVV10 force constants in VASP, 3 runs (100 atoms): 617 to 735 s each on 16 vCPUs (AMD EPYC, Intel Xeon)."]}